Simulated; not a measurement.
{"series": "A free film of a compound in the phase polar orthorhombic (Pca2₁) with (111) faces, 6 layers of cations thick, at its crystal's own lattice, with 1 × (OH⁻ added on the polarisation's positive face and H⁺ added on its negative one) in the cell, doped with 1 × (2 N for O and 1 O vacancy) in the cell", "what_changes": "the compound", "about": "These values are gathered from the members' own records, and the series may have further members that aren't given here. A pair of members is compared in the methods that have both. The methods disagree on it if two put it in opposite orders, each by more than any stated margin, and it's otherwise too close to tell if one is within that margin. Signs are counted likewise. A percentage is null where the mean size is within the margin. Agreement between methods doesn't show that they're right.", "quantities": [{"quantity": "the segregation energy from the middle to the top layer, in eV for each atom of the first-named dopant", "methods_and_checks": ["Single points, in VASP unless another code is named, on r²SCAN+rVV10 structures that the learned potential PET-MAD searched, at 0 K with static nuclei. One-shot HSE06 is HSE06's energy and levels on r²SCAN+rVV10's orbitals, without self-consistency. Each member is in the lowest form that was found to keep its phase and its dopants' depth, and their sites in those needn't be alike. r²SCAN+rVV10's segregation energies, against 4 estimated from annealed surfaces (Y in ZrO2 and Al2O3, Ca in MgO and Mg in Al2O3): 143% off on average (our mark is 50%), and 3 are too large in size; 4 of 4 have the right sign. This missed our marks. Their trends across dopants, and the solution energies, are unchecked. A search with twice the effort, from another seed, found a lower form, by over 0.05 eV a cell, in 3 of 35 of the dopants' depths that keep their phase. The largest gain was 1.05 eV a cell, or 70% of their mean solution energy."], "members": [{"member": "HfO2", "note": "Its record lists doubts. Its top is the polarisation's negative face.", "r²SCAN+rVV10": -0.851, "r²SCAN": -0.844, "PBEsol": -0.682, "LDA": -0.655, "one-shot HSE06": -0.765}, {"member": "ZrO2", "note": "Its record lists doubts. Its top is the polarisation's negative face.", "r²SCAN+rVV10": -0.696, "r²SCAN": -0.691, "PBEsol": -0.53, "LDA": -0.508, "one-shot HSE06": -0.621}, {"member": "Hf0.5Zr0.5O2", "note": "Its record lists doubts. Its top is the polarisation's negative face.", "r²SCAN+rVV10": -0.774, "r²SCAN": -0.767, "PBEsol": -0.603, "LDA": -0.577, "one-shot HSE06": -0.686}], "agreement": {"margin": 0.03, "all methods": {"on_each_member's_sign": {"agree": 3, "disagree": 0}, "on_each_pair's_order": {"agree": 3, "disagree": 0}}, "r²SCAN against r²SCAN+rVV10": {"on_each_member's_sign": {"agree": 3, "disagree": 0}, "on_each_pair's_order": {"agree": 3, "disagree": 0}, "mean_difference": 0.00633, "mean_absolute_difference_as_percent_of_the_mean_size": 0.8, "mean_absolute_difference_in_changes_between_members_as_percent_of_their_mean_size": 1.3}, "PBEsol against r²SCAN+rVV10": {"on_each_member's_sign": {"agree": 3, "disagree": 0}, "on_each_pair's_order": {"agree": 3, "disagree": 0}, "mean_difference": 0.169, "mean_absolute_difference_as_percent_of_the_mean_size": 21.8, "mean_absolute_difference_in_changes_between_members_as_percent_of_their_mean_size": 3.2}, "LDA against r²SCAN+rVV10": {"on_each_member's_sign": {"agree": 3, "disagree": 0}, "on_each_pair's_order": {"agree": 3, "disagree": 0}, "mean_difference": 0.194, "mean_absolute_difference_as_percent_of_the_mean_size": 25.0, "mean_absolute_difference_in_changes_between_members_as_percent_of_their_mean_size": 5.8}, "one-shot HSE06 against r²SCAN+rVV10": {"on_each_member's_sign": {"agree": 3, "disagree": 0}, "on_each_pair's_order": {"agree": 3, "disagree": 0}, "mean_difference": 0.083, "mean_absolute_difference_as_percent_of_the_mean_size": 10.7, "mean_absolute_difference_in_changes_between_members_as_percent_of_their_mean_size": 8.4}}}, {"quantity": "the segregation energy from the middle to the bottom layer, in eV for each atom of the first-named dopant", "methods_and_checks": ["Single points, in VASP unless another code is named, on r²SCAN+rVV10 structures that the learned potential PET-MAD searched, at 0 K with static nuclei. One-shot HSE06 is HSE06's energy and levels on r²SCAN+rVV10's orbitals, without self-consistency. Each member is in the lowest form that was found to keep its phase and its dopants' depth, and their sites in those needn't be alike. r²SCAN+rVV10's segregation energies, against 4 estimated from annealed surfaces (Y in ZrO2 and Al2O3, Ca in MgO and Mg in Al2O3): 143% off on average (our mark is 50%), and 3 are too large in size; 4 of 4 have the right sign. This missed our marks. Their trends across dopants, and the solution energies, are unchecked. A search with twice the effort, from another seed, found a lower form, by over 0.05 eV a cell, in 3 of 35 of the dopants' depths that keep their phase. The largest gain was 1.05 eV a cell, or 70% of their mean solution energy."], "members": [{"member": "HfO2", "note": "Its record lists doubts. Its top is the polarisation's negative face.", "r²SCAN+rVV10": -1.194, "r²SCAN": -1.185, "PBEsol": -0.999, "LDA": -0.982, "one-shot HSE06": -1.128}, {"member": "ZrO2", "note": "Its record lists doubts. Its top is the polarisation's negative face.", "r²SCAN+rVV10": -0.958, "r²SCAN": -0.958, "PBEsol": -0.834, "LDA": -0.822, "one-shot HSE06": -0.963}, {"member": "Hf0.5Zr0.5O2", "note": "Its record lists doubts. Its top is the polarisation's negative face.", "r²SCAN+rVV10": -1.029, "r²SCAN": -1.024, "PBEsol": -0.898, "LDA": -0.89, "one-shot HSE06": -1.006}], "agreement": {"margin": 0.03, "all methods": {"on_each_member's_sign": {"agree": 3, "disagree": 0}, "on_each_pair's_order": {"agree": 3, "disagree": 0}}, "r²SCAN against r²SCAN+rVV10": {"on_each_member's_sign": {"agree": 3, "disagree": 0}, "on_each_pair's_order": {"agree": 3, "disagree": 0}, "mean_difference": 0.00467, "mean_absolute_difference_as_percent_of_the_mean_size": 0.4, "mean_absolute_difference_in_changes_between_members_as_percent_of_their_mean_size": 3.8}, "PBEsol against r²SCAN+rVV10": {"on_each_member's_sign": {"agree": 3, "disagree": 0}, "on_each_pair's_order": {"agree": 3, "disagree": 0}, "mean_difference": 0.15, "mean_absolute_difference_as_percent_of_the_mean_size": 14.1, "mean_absolute_difference_in_changes_between_members_as_percent_of_their_mean_size": 30.1}, "LDA against r²SCAN+rVV10": {"on_each_member's_sign": {"agree": 3, "disagree": 0}, "on_each_pair's_order": {"agree": 3, "disagree": 0}, "mean_difference": 0.162, "mean_absolute_difference_as_percent_of_the_mean_size": 15.3, "mean_absolute_difference_in_changes_between_members_as_percent_of_their_mean_size": 32.2}, "one-shot HSE06 against r²SCAN+rVV10": {"on_each_member's_sign": {"agree": 3, "disagree": 0}, "on_each_pair's_order": {"agree": 3, "disagree": 0}, "mean_difference": 0.028, "mean_absolute_difference_as_percent_of_the_mean_size": 3.0, "mean_absolute_difference_in_changes_between_members_as_percent_of_their_mean_size": 30.1}}}, {"quantity": "the solution energy in the middle, against free NH3 and H2O at 0 K, in eV for each atom of the first-named dopant", "methods_and_checks": ["Single points, in VASP unless another code is named, on r²SCAN+rVV10 structures that the learned potential PET-MAD searched, at 0 K with static nuclei. One-shot HSE06 is HSE06's energy and levels on r²SCAN+rVV10's orbitals, without self-consistency. Each member is in the lowest form that was found to keep its phase and its dopants' depth, and their sites in those needn't be alike. r²SCAN+rVV10's segregation energies, against 4 estimated from annealed surfaces (Y in ZrO2 and Al2O3, Ca in MgO and Mg in Al2O3): 143% off on average (our mark is 50%), and 3 are too large in size; 4 of 4 have the right sign. This missed our marks. Their trends across dopants, and the solution energies, are unchecked. A search with twice the effort, from another seed, found a lower form, by over 0.05 eV a cell, in 3 of 35 of the dopants' depths that keep their phase. The largest gain was 1.05 eV a cell, or 70% of their mean solution energy."], "members": [{"member": "HfO2", "note": "Its record lists doubts. Its top is the polarisation's negative face.", "r²SCAN+rVV10": 3.344, "r²SCAN": 3.285, "PBEsol": 2.936, "LDA": 3.117, "one-shot HSE06": 3.006}, {"member": "ZrO2", "note": "Its record lists doubts. Its top is the polarisation's negative face.", "r²SCAN+rVV10": 3.109, "r²SCAN": 3.053, "PBEsol": 2.731, "LDA": 2.922, "one-shot HSE06": 2.817}, {"member": "Hf0.5Zr0.5O2", "note": "Its record lists doubts. Its top is the polarisation's negative face.", "r²SCAN+rVV10": 3.211, "r²SCAN": 3.154, "PBEsol": 2.817, "LDA": 2.998, "one-shot HSE06": 2.893}], "agreement": {"margin": 0.03, "all methods": {"on_each_member's_sign": {"agree": 3, "disagree": 0}, "on_each_pair's_order": {"agree": 3, "disagree": 0}}, "r²SCAN against r²SCAN+rVV10": {"on_each_member's_sign": {"agree": 3, "disagree": 0}, "on_each_pair's_order": {"agree": 3, "disagree": 0}, "mean_difference": -0.0573, "mean_absolute_difference_as_percent_of_the_mean_size": 1.8, "mean_absolute_difference_in_changes_between_members_as_percent_of_their_mean_size": 1.3}, "PBEsol against r²SCAN+rVV10": {"on_each_member's_sign": {"agree": 3, "disagree": 0}, "on_each_pair's_order": {"agree": 3, "disagree": 0}, "mean_difference": -0.393, "mean_absolute_difference_as_percent_of_the_mean_size": 12.2, "mean_absolute_difference_in_changes_between_members_as_percent_of_their_mean_size": 12.8}, "LDA against r²SCAN+rVV10": {"on_each_member's_sign": {"agree": 3, "disagree": 0}, "on_each_pair's_order": {"agree": 3, "disagree": 0}, "mean_difference": -0.209, "mean_absolute_difference_as_percent_of_the_mean_size": 6.5, "mean_absolute_difference_in_changes_between_members_as_percent_of_their_mean_size": 17.0}, "one-shot HSE06 against r²SCAN+rVV10": {"on_each_member's_sign": {"agree": 3, "disagree": 0}, "on_each_pair's_order": {"agree": 3, "disagree": 0}, "mean_difference": -0.316, "mean_absolute_difference_as_percent_of_the_mean_size": 9.8, "mean_absolute_difference_in_changes_between_members_as_percent_of_their_mean_size": 19.6}}}, {"quantity": "the solution energy in the top layer, against free NH3 and H2O at 0 K, in eV for each atom of the first-named dopant", "methods_and_checks": ["Single points, in VASP unless another code is named, on r²SCAN+rVV10 structures that the learned potential PET-MAD searched, at 0 K with static nuclei. One-shot HSE06 is HSE06's energy and levels on r²SCAN+rVV10's orbitals, without self-consistency. Each member is in the lowest form that was found to keep its phase and its dopants' depth, and their sites in those needn't be alike. r²SCAN+rVV10's segregation energies, against 4 estimated from annealed surfaces (Y in ZrO2 and Al2O3, Ca in MgO and Mg in Al2O3): 143% off on average (our mark is 50%), and 3 are too large in size; 4 of 4 have the right sign. This missed our marks. Their trends across dopants, and the solution energies, are unchecked. A search with twice the effort, from another seed, found a lower form, by over 0.05 eV a cell, in 3 of 35 of the dopants' depths that keep their phase. The largest gain was 1.05 eV a cell, or 70% of their mean solution energy."], "members": [{"member": "HfO2", "note": "Its record lists doubts. Its top is the polarisation's negative face.", "r²SCAN+rVV10": 2.493, "r²SCAN": 2.441, "PBEsol": 2.254, "LDA": 2.462, "one-shot HSE06": 2.241}, {"member": "ZrO2", "note": "Its record lists doubts. Its top is the polarisation's negative face.", "r²SCAN+rVV10": 2.413, "r²SCAN": 2.361, "PBEsol": 2.201, "LDA": 2.414, "one-shot HSE06": 2.197}, {"member": "Hf0.5Zr0.5O2", "note": "Its record lists doubts. Its top is the polarisation's negative face.", "r²SCAN+rVV10": 2.437, "r²SCAN": 2.387, "PBEsol": 2.214, "LDA": 2.421, "one-shot HSE06": 2.207}], "agreement": {"margin": 0.03, "all methods": {"on_each_member's_sign": {"agree": 3, "disagree": 0}, "on_each_pair's_order": {"agree": 2, "disagree": 0, "too_close_to_tell": 1}}, "r²SCAN against r²SCAN+rVV10": {"on_each_member's_sign": {"agree": 3, "disagree": 0}, "on_each_pair's_order": {"agree": 2, "disagree": 0, "too_close_to_tell": 1}, "mean_difference": -0.0513, "mean_absolute_difference_as_percent_of_the_mean_size": 2.1, "mean_absolute_difference_in_changes_between_members_as_percent_of_their_mean_size": 2.5}, "PBEsol against r²SCAN+rVV10": {"on_each_member's_sign": {"agree": 3, "disagree": 0}, "on_each_pair's_order": {"agree": 2, "disagree": 0, "too_close_to_tell": 1}, "mean_difference": -0.225, "mean_absolute_difference_as_percent_of_the_mean_size": 9.2, "mean_absolute_difference_in_changes_between_members_as_percent_of_their_mean_size": 33.8}, "LDA against r²SCAN+rVV10": {"on_each_member's_sign": {"agree": 3, "disagree": 0}, "on_each_pair's_order": {"agree": 2, "disagree": 0, "too_close_to_tell": 1}, "mean_difference": -0.0153, "mean_absolute_difference_as_percent_of_the_mean_size": 0.7, "mean_absolute_difference_in_changes_between_members_as_percent_of_their_mean_size": 40.0}, "one-shot HSE06 against r²SCAN+rVV10": {"on_each_member's_sign": {"agree": 3, "disagree": 0}, "on_each_pair's_order": {"agree": 2, "disagree": 0, "too_close_to_tell": 1}, "mean_difference": -0.233, "mean_absolute_difference_as_percent_of_the_mean_size": 9.5, "mean_absolute_difference_in_changes_between_members_as_percent_of_their_mean_size": 45.0}}}, {"quantity": "the change in the top's vacuum level over the bottom's, with the dopants in the top layer, in eV", "methods_and_checks": ["Single points, in VASP unless another code is named, on r²SCAN+rVV10 structures that the learned potential PET-MAD searched, at 0 K with static nuclei. One-shot HSE06 is HSE06's energy and levels on r²SCAN+rVV10's orbitals, without self-consistency. Each member is in the lowest form that was found to keep its phase and its dopants' depth, and their sites in those needn't be alike. It hasn't been checked against measurements. A search with twice the effort, from another seed, found a lower form, by over 0.05 eV a cell, in 3 of 35 of the dopants' depths that keep their phase. The largest gain was 1.05 eV a cell, or 70% of their mean solution energy. With hydrogen on the faces, the levels depend on which of several nearly tied arrangements is lowest. In 33 of our first 94 watered films with several forms, those within 0.1 eV of each other differed by over 0.5 eV in the vacuum's step, and by up to 1.9 eV, or 30% of an ionisation energy. A doped film often has several nearly tied forms, and which is lowest can change the vacuum's step by 1 eV, or as much as its whole size."], "members": [{"member": "HfO2", "note": "Its record lists doubts. Its top is the polarisation's negative face.", "r²SCAN+rVV10": 0.33, "r²SCAN": 0.33, "PBEsol": 0.31, "LDA": 0.29}, {"member": "ZrO2", "note": "Its record lists doubts. Its top is the polarisation's negative face.", "r²SCAN+rVV10": 0.23, "r²SCAN": 0.23, "PBEsol": 0.21, "LDA": 0.2}, {"member": "Hf0.5Zr0.5O2", "note": "Its record lists doubts. Its top is the polarisation's negative face.", "r²SCAN+rVV10": 0.3, "r²SCAN": 0.3, "PBEsol": 0.28, "LDA": 0.26}], "agreement": {"margin": 0.05, "all methods": {"on_each_member's_sign": {"agree": 3, "disagree": 0}, "on_each_pair's_order": {"agree": 2, "disagree": 0, "too_close_to_tell": 1}}, "r²SCAN against r²SCAN+rVV10": {"on_each_member's_sign": {"agree": 3, "disagree": 0}, "on_each_pair's_order": {"agree": 2, "disagree": 0, "too_close_to_tell": 1}, "mean_difference": 0.0, "mean_absolute_difference_as_percent_of_the_mean_size": 0.0, "mean_absolute_difference_in_changes_between_members_as_percent_of_their_mean_size": 0.0}, "PBEsol against r²SCAN+rVV10": {"on_each_member's_sign": {"agree": 3, "disagree": 0}, "on_each_pair's_order": {"agree": 2, "disagree": 0, "too_close_to_tell": 1}, "mean_difference": -0.02, "mean_absolute_difference_as_percent_of_the_mean_size": 7.0, "mean_absolute_difference_in_changes_between_members_as_percent_of_their_mean_size": 0.0}, "LDA against r²SCAN+rVV10": {"on_each_member's_sign": {"agree": 3, "disagree": 0}, "on_each_pair's_order": {"agree": 2, "disagree": 0, "too_close_to_tell": 1}, "mean_difference": -0.0367, "mean_absolute_difference_as_percent_of_the_mean_size": 12.8, "mean_absolute_difference_in_changes_between_members_as_percent_of_their_mean_size": 10.0}}}]}